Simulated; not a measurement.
{"formula": "In7Se10", "space_group": "R32", "property": "electric field gradients and quadrupole couplings", "method": {"name": "r²SCAN+rVV10", "program": "dft", "known_error": "In our tests on 74 crystals, 83 quadrupole couplings of various elements lay typically 10% from the measured ones, and within 25% four times in five, though small ones can be far off."}, "notes": ["The gradients are for atoms at rest. Vzz is the tensor's principal value of largest size. A coupling is the size of eQVzz/h, for the isotope's tabulated quadrupole moment Q (Stone, IAEA, INDC(NDS)-0833, 2021). A site's number counts its element's sites in the structure's order.", "Spin–orbit coupling is left out, which can move the gradients at and beside In. In our tests it moved some heavy elements' by next to nothing, and Bi's in Bi₂Se₃ by over half.", "The remaining notes are on the crystal's structure and ground state.", "The gap in r²SCAN+rVV10 is typically 20 to 30% too narrow, by our tests."], "caution": "Some of these results are doubtful; see the notes after them.", "values": {"sites": {"In1": {"Vzz_1e21_V_per_m2": -11.9, "asymmetry": 0.0, "Vzz_axis": "along c (towards a neighbouring In)", "isotope": "115In", "quadrupole_coupling_size_MHz": 222, "highest_NQR_line_MHz": 37.1}, "In2": {"Vzz_1e21_V_per_m2": 9.93, "asymmetry": 0.87, "Vzz_axis": "at 86° to its shortest bond (to Se)", "isotope": "115In", "quadrupole_coupling_size_MHz": 185, "highest_NQR_line_MHz": 28.9}, "In3": {"Vzz_1e21_V_per_m2": -9.49, "asymmetry": 0.48, "Vzz_axis": "towards a neighbouring Se", "isotope": "115In", "quadrupole_coupling_size_MHz": 177, "highest_NQR_line_MHz": 29.0}, "Se1": {"Vzz_1e21_V_per_m2": -10.9, "asymmetry": 0.0}, "Se2": {"Vzz_1e21_V_per_m2": -35.3, "asymmetry": 0.2}, "Se3": {"Vzz_1e21_V_per_m2": -35.5, "asymmetry": 0.2}, "Se4": {"Vzz_1e21_V_per_m2": -8.79, "asymmetry": 0.22}, "Se5": {"Vzz_1e21_V_per_m2": -11.2, "asymmetry": 0.23}}}, "structure": {"cell": {"a": 13.913, "c": 17.938}, "sites": [["In", "6c", 0, 0, 0.0766], ["In", "18f", -0.0008, 0.5753, 0.7485], ["In", "18f", 0.0881, 0.8915, 0.2708], ["Se", "6c", 0, 0, 0.3336], ["Se", "9d", 0.3984, 0, 0], ["Se", "9e", 0.8357, 0, 0.5], ["Se", "18f", 0.031, 0.5689, 0.3966], ["Se", "18f", 0.0448, 0.1936, 0.132]], "relaxed_in": "r²SCAN+rVV10", "starting_structure": "a guess, made by putting other elements into another crystal's structure, and relaxing or resizing it with learned potentials"}, "ground_state": {"method": "r²SCAN+rVV10", "program": "dft", "energy_above_hull_meV_per_atom": 10, "magnetic_order": "none"}, "notes_on_the_results": {"notes": ["By Löwdin's projections, In1's p orbital along the axis of Vzz holds 0.70 electrons, and the two across it 0.49 each on average; In2's p orbital along the axis of Vzz holds 0.48 electrons, and the two across it 0.54 each on average; In3's p orbital along the axis of Vzz holds 0.56 electrons, and the two across it 0.50 each on average. These counts move charge from anions to cations, so they compare only between sites with like neighbours, and to about 0.03 electron. In our tests such counts followed large changes of a gradient, but not always those of about 10%.", "Where the asymmetry is near 1, Vzz's sign and axis say little."]}, "run_times": {"this_property": ["r²SCAN+rVV10 single point with electric field gradients (34 atoms, 54 k-points): 46 s on 16 vCPUs (AMD EPYC).", "r²SCAN+rVV10 single point (34 atoms, 54 k-points): 72 s on 16 vCPUs (AMD EPYC).", "Together these used 31 vCPU-minutes."]}}